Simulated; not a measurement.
{"formula": "YRh2In", "space_group": "Fm-3m", "property": "Bader charges", "method": {"name": "r²SCAN, with Bader's analysis of the density", "program": "our DFT code", "known_error": "In our tests on over 100 crystals, our DFT code's and VASP's mean charges of an element differed by 0.01 e in the median, and by about 0.3 e at most, in perchlorates, where our DFT code's match a calculation with all the electrons."}, "notes": ["A Bader charge is not an oxidation state: in a salt it's usually smaller, and in an alloy it also counts how the atoms share the space.", "Our own script averages the atoms' charges, and gives any maximum of the density on a bond between two like atoms of a non-metal or metalloid to those atoms.", "Electrons between the atoms, as in an electride, count as an atom's unless the density has a maximum there."], "values": {"mean_charges_e": {"Y": 1.65, "Rh": -0.99, "In": 0.34}, "mean_basin_volumes_Å3": {"Y": 13.3, "Rh": 20.6, "In": 17.3}}, "structure": {"cell": {"a": 6.599}, "sites": [["Y", "4a", 0, 0, 0], ["Rh", "8c", 0.25, 0.25, 0.25], ["In", "4b", 0.5, 0.5, 0.5]], "relaxed_in": "r²SCAN", "starting_structure": "a calculated one from the Materials Project"}, "ground_state": {"method": "r²SCAN", "program": "our DFT code", "energy_above_hull_meV_per_atom": 0, "magnetic_order": "none"}, "run_times": {"this_property": ["Our DFT code, r²SCAN single point with Bader charges (4 atoms, 14×14×14 k-mesh): 9 s on 4 vCPUs (AMD EPYC)."]}}